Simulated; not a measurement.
{"material": "amorphous SiO₂/largely crystalline HfO₂ with an oxide layer of 75% Ta and 25% V", "family": "dipole layers between amorphous silica and largely crystalline hafnia", "design": {"dopant": "Ta", "codopant": "V", "share": 25}, "added_cations_1e14_per_cm2": {"Ta": 5.44, "V": 1.81}, "method": "Learned potentials made this structure. NEP89 quenched the two films, and PET-MAD relaxed them, and then, with every mass set to 25 u, melted the middle of the stack at 5000 K, held it at 3200 K for 4.5 ps, cooled it to 1400 K in 9 ps and then to 100 K, and relaxed it. r²SCAN at 500 eV (PAW, Γ point, dipole correction) then relaxed it for up to 12 steps, towards 0.12 eV/Å. Atoms tagged 0 stayed where the potentials put them, and those tagged 2 moved as one body. The undoped stacks' and crystalline oxides' values were calculated beforehand in the DFT code, with the same PAW files. A threshold shift is the vacuum step of a blank, which is the same stack with a layer of HfO₂, less this stack's.", "check_against_measurements": "This method missed its check: for six elements, differences between mean shifts were 0.32 V off, where 0.25 was allowed and predicting no change gives 0.44. That supports a large change's direction, and not its size. The other quantities are unchecked. No measured shift was compared for V.", "limits": "There is no silicon channel, gate metal or fixed charge, and the layer was put at the interface by hand. The potentials have no explicit long-range electrostatics. PET-MAD's energies favour large dipoles more than r²SCAN's do, so it probably exaggerates differences between layers. The slab's free faces can set its gap. The melt's height is fixed by an assumed volume for each oxide, which the added thickness mostly repeats.", "note": "This is one small glass. Its step scatters from glass to glass by 0.6 to 1.2 V, depending on the layer, so only the mean of many is a prediction. A state's shares are as the DFT code divides it among the atoms, and another division would give other shares.", "zero_of_the_shifts": "The blank only adds HfO₂ to HfO₂, which should shift nothing, yet its vacuum step lies 0.26 ± 0.05 V from that of the stack with no layer, for an unknown cause. So the zero of these shifts is unsure by about that much, and those from the blank were mostly more negative than the measured ones. This layer's mean shift is negative from the blank and positive from the stack with no layer, so the calculation doesn't show which way it moves a threshold.", "threshold_shift_of_all_cells_V": {"mean": -0.199, "standard_error": 0.051, "cells": 126, "mean_from_the_stack_with_no_layer": 0.058}, "r2SCAN": {"vacuum_step_hafnia_less_silica_eV": -0.388, "slab_gap_eV": 2.221, "highest_filled_state_shares": {"Si": 0.0, "O": 0.95, "Hf": 0.05, "Ta": 0.0, "V": 0.0}, "lowest_empty_state_shares": {"Si": 0.01, "O": 0.27, "Hf": 0.0, "Ta": 0.08, "V": 0.64}, "threshold_shift_V": -1.138, "largest_force_left_eV_per_angstrom": 0.082, "dopants": {"Ta": {"effective_coordination_number": 4.89, "oxygen_bond_angstrom": 1.93, "share_of_its_oxygens_on_Si": 0.21, "share_of_its_oxygens_on_Hf": 0.54}, "V": {"effective_coordination_number": 3.8, "oxygen_bond_angstrom": 1.7, "share_of_its_oxygens_on_Si": 0.12, "share_of_its_oxygens_on_Hf": 0.0}}, "Si_O_Si_bridges": 44, "oxygens_on_one_Si": 8, "O_O_bonds": 0}, "structure_from_the_learned_potentials": {"cell_angstrom": [10.5, 10.5, 30.0], "elements": "Si Si O O Si O Si O Si Si O O O O O O Si O O Si O O Si O O O O O Si O O O O Si O O Si Si O O Si O Si Si O O Si Si O O O O O O Si O O O O O O O Si O O Si O Si Si O O Si O O O Hf Hf O Hf Hf O Hf Hf O O O O O O Hf O O O O O O O O O Hf Hf O O O Hf Hf O O O Hf O O O O Hf O Hf O O Hf Hf O Hf Hf Hf Hf O O O O O Hf O Hf O O O O O Hf O O O Hf O Ta O O O O Ta O O Ta O Ta O O O O O O O V O Ta O Ta O V O O", "tags": "1010111100011110001000011011000000011001111000111010100111000110000100011122122211121221221112212221211211121222212111221211212111222211212111221111111111111111111111111111", "positions_angstrom": [[9.314, 3.335, 11.683], [3.743, 7.962, 6.244], [7.405, 6.288, 12.498], [6.683, 7.696, 8.139], [8.943, 6.338, 11.956], [1.186, 7.706, 9.615], [6.305, 9.516, 12.002], [2.704, 5.613, 9.27], [7.82, 4.75, 7.297], [2.595, 2.684, 7.574], [5.491, 1.182, 6.41], [1.707, 1.127, 13.658], [4.68, 5.818, 12.579], [2.127, 9.143, 14.534], [5.987, 9.74, 10.415], [7.615, 5.301, 8.816], [2.109, 6.927, 8.554], [10.08, 1.79, 8.41], [5.995, 6.769, 10.494], [6.416, 6.373, 9.024], [4.412, 10.348, 8.372], [3.906, 3.559, 7.893], [4.159, 0.345, 6.836], [7.874, 9.311, 12.223], [5.537, 8.229, 12.584], [9.396, 4.462, 7.134], [4.887, 1.484, 10.845], [0.717, 0.284, 16.072], [6.806, 7.455, 6.527], [1.114, 6.364, 7.422], [6.284, 1.548, 8.907], [2.072, 2.208, 9.01], [2.573, 7.153, 5.392], [4.028, 4.717, 9.014], [5.128, 5.672, 8.361], [10.262, 3.302, 10.359], [10.073, 7.938, 9.644], [6.64, 1.864, 7.341], [7.368, 5.939, 6.272], [2.473, 4.253, 12.655], [0.488, 1.076, 12.573], [9.459, 4.844, 12.261], [9.448, 9.07, 12.174], [9.496, 8.738, 6.599], [3.752, 9.564, 5.944], [1.523, 3.654, 6.9], [1.924, 0.206, 15.006], [0.582, 2.06, 9.681], [4.315, 4.199, 10.529], [0.493, 5.216, 5.204], [9.552, 5.526, 16.467], [6.892, 3.44, 7.064], [9.96, 2.318, 12.77], [9.544, 8.254, 8.16], [1.056, 6.641, 5.83], [9.23, 6.73, 10.382], [9.875, 9.207, 10.616], [0.866, 1.076, 10.973], [3.296, 7.754, 7.808], [2.926, 1.389, 6.683], [8.011, 1.134, 6.944], [10.238, 10.193, 12.982], [3.992, 4.424, 12.11], [10.473, 7.84, 5.647], [5.292, 7.533, 5.912], [9.605, 1.288, 6.916], [10.063, 10.273, 6.534], [5.299, 0.484, 9.617], [0.107, 3.94, 6.196], [7.954, 8.522, 6.057], [10.096, 2.412, 5.808], [5.905, 6.74, 12.096], [3.266, 0.499, 18.773], [8.462, 2.09, 21.057], [1.939, 4.121, 22.979], [8.658, 0.62, 24.361], [7.296, 2.366, 19.604], [4.657, 7.626, 22.785], [3.412, 0.622, 24.37], [6.072, 2.372, 23.26], [2.05, 8.683, 17.266], [0.227, 9.479, 17.536], [1.79, 2.01, 19.235], [9.909, 4.124, 22.774], [0.721, 2.043, 20.905], [9.908, 0.623, 22.778], [4.708, 2.375, 24.737], [3.4, 9.456, 21.031], [4.657, 0.626, 22.783], [0.825, 5.872, 23.26], [1.56, 6.21, 14.476], [5.432, 5.903, 20.989], [5.77, 2.344, 21.169], [9.906, 7.623, 22.775], [1.938, 7.624, 22.98], [0.173, 7.687, 18.848], [9.956, 2.375, 24.735], [7.516, 9.373, 24.784], [7.515, 5.868, 24.79], [7.097, 9.671, 19.042], [6.072, 9.372, 23.262], [4.96, 5.669, 17.491], [2.984, 4.596, 19.319], [2.265, 2.372, 24.796], [9.79, 7.676, 20.72], [9.765, 0.572, 20.64], [8.448, 3.837, 18.512], [2.266, 9.373, 24.795], [8.321, 0.79, 18.846], [3.41, 7.622, 24.372], [7.187, 0.622, 22.969], [4.658, 4.13, 22.785], [1.937, 0.622, 22.982], [0.402, 9.381, 21.218], [0.825, 2.372, 23.264], [5.78, 0.857, 19.069], [6.841, 5.819, 19.332], [8.519, 9.256, 20.364], [9.957, 9.368, 24.735], [8.661, 7.619, 24.361], [1.682, 6.35, 19.226], [7.514, 2.37, 24.784], [4.405, 0.58, 20.685], [4.592, 7.93, 20.706], [0.824, 9.371, 23.263], [5.654, 7.558, 16.797], [7.188, 4.122, 22.97], [2.053, 5.877, 17.194], [3.293, 4.294, 15.409], [4.0, 7.417, 15.7], [7.184, 7.62, 22.977], [3.41, 4.122, 24.371], [9.956, 5.87, 24.732], [8.66, 4.12, 24.36], [0.784, 6.161, 21.0], [0.501, 0.447, 18.901], [4.707, 5.873, 24.747], [5.945, 3.978, 19.318], [2.264, 5.873, 24.791], [4.49, 3.952, 20.708], [5.977, 7.753, 19.027], [8.316, 6.323, 20.412], [4.709, 9.375, 24.741], [6.07, 5.87, 23.268], [0.675, 3.747, 15.078], [6.143, 2.102, 12.229], [4.872, 3.283, 12.87], [3.649, 2.69, 17.647], [3.259, 7.322, 19.444], [7.184, 7.724, 15.396], [4.465, 0.791, 17.288], [5.968, 1.745, 16.529], [6.777, 4.235, 15.766], [9.687, 3.788, 17.116], [3.333, 0.6, 15.786], [8.71, 7.323, 16.39], [9.702, 7.554, 12.752], [7.736, 2.855, 11.417], [5.954, 9.532, 20.939], [5.937, 0.322, 12.864], [10.451, 8.004, 15.926], [7.089, 2.302, 13.927], [5.455, 9.557, 17.234], [1.915, 4.546, 14.379], [8.821, 2.444, 16.12], [3.495, 4.579, 17.333], [0.769, 3.34, 18.021], [2.14, 7.663, 15.702], [8.589, 8.881, 17.55], [7.122, 2.692, 15.589], [7.425, 6.458, 17.529], [3.283, 2.315, 20.641]]}, "structure_after_r2SCAN": {"cell_angstrom": [10.5, 10.5, 30.0], "elements": "Si Si O O Si O Si O Si Si O O O O O O Si O O Si O O Si O O O O O Si O O O O Si O O Si Si O O Si O Si Si O O Si Si O O O O O O Si O O O O O O O Si O O Si O Si Si O O Si O O O Hf Hf O Hf Hf O Hf Hf O O O O O O Hf O O O O O O O O O Hf Hf O O O Hf Hf O O O Hf O O O O Hf O Hf O O Hf Hf O Hf Hf Hf Hf O O O O O Hf O Hf O O O O O Hf O O O Hf O Ta O O O O Ta O O Ta O Ta O O O O O O O V O Ta O Ta O V O O", "tags": "1010111100011110001000011011000000011001111000111010100111000110000100011122122211121221221112212221211211121222212111221211212111222211212111221111111111111111111111111111", "positions_angstrom": [[9.298, 3.412, 11.618], [3.743, 7.962, 6.244], [7.474, 6.4, 12.521], [6.683, 7.696, 8.139], [8.998, 6.416, 11.967], [1.207, 7.73, 9.605], [6.394, 9.607, 12.008], [2.7, 5.607, 9.264], [7.82, 4.75, 7.297], [2.595, 2.684, 7.574], [5.491, 1.182, 6.41], [1.806, 1.476, 13.467], [4.792, 5.866, 12.585], [2.446, 9.636, 14.384], [6.04, 9.791, 10.421], [7.615, 5.301, 8.816], [2.109, 6.927, 8.554], [10.08, 1.79, 8.41], [6.047, 6.8, 10.496], [6.416, 6.373, 9.024], [4.412, 10.348, 8.372], [3.906, 3.559, 7.893], [4.159, 0.345, 6.836], [7.967, 9.416, 12.2], [5.615, 8.318, 12.575], [9.396, 4.462, 7.134], [4.851, 1.499, 10.827], [0.996, 0.796, 15.912], [6.806, 7.455, 6.527], [1.114, 6.364, 7.422], [6.284, 1.548, 8.907], [2.072, 2.208, 9.01], [2.573, 7.153, 5.392], [4.028, 4.717, 9.014], [5.128, 5.672, 8.361], [10.276, 3.376, 10.31], [10.098, 7.982, 9.645], [6.64, 1.864, 7.341], [7.368, 5.939, 6.272], [2.512, 4.52, 12.604], [0.514, 1.2, 12.527], [9.477, 4.904, 12.231], [9.541, 9.16, 12.17], [9.496, 8.738, 6.599], [3.752, 9.564, 5.944], [1.523, 3.654, 6.9], [2.198, 0.688, 14.851], [0.576, 2.108, 9.661], [4.368, 4.238, 10.528], [0.493, 5.216, 5.204], [9.819, 6.13, 16.272], [6.892, 3.44, 7.064], [9.906, 2.369, 12.699], [9.544, 8.254, 8.16], [1.056, 6.641, 5.83], [9.25, 6.791, 10.386], [9.938, 9.265, 10.6], [0.841, 1.122, 10.928], [3.296, 7.754, 7.808], [2.926, 1.389, 6.683], [8.011, 1.134, 6.944], [10.362, 10.275, 12.975], [4.051, 4.51, 12.104], [10.473, 7.84, 5.647], [5.292, 7.533, 5.912], [9.605, 1.288, 6.916], [10.063, 10.273, 6.534], [5.292, 0.497, 9.624], [0.107, 3.94, 6.196], [7.954, 8.522, 6.057], [10.096, 2.412, 5.808], [5.98, 6.824, 12.099], [3.53, 1.067, 18.571], [8.768, 2.73, 20.802], [2.261, 4.753, 22.782], [8.98, 1.252, 24.164], [7.587, 2.979, 19.36], [4.979, 8.257, 22.588], [3.734, 1.254, 24.173], [6.395, 3.003, 23.063], [2.352, 9.23, 17.103], [0.514, 10.036, 17.398], [2.078, 2.624, 19.038], [10.231, 4.756, 22.577], [1.034, 2.662, 20.706], [10.23, 1.254, 22.581], [5.03, 3.007, 24.54], [3.726, 10.057, 20.834], [4.98, 1.257, 22.585], [1.147, 6.504, 23.063], [1.804, 6.688, 14.318], [5.762, 6.515, 20.779], [6.085, 2.966, 20.965], [10.228, 8.255, 22.578], [2.26, 8.256, 22.783], [0.472, 8.276, 18.672], [10.278, 3.006, 24.537], [7.838, 10.005, 24.587], [7.837, 6.5, 24.592], [7.391, 10.277, 18.85], [6.394, 10.004, 23.065], [5.26, 6.238, 17.29], [3.268, 5.188, 19.136], [2.587, 3.004, 24.599], [10.088, 8.306, 20.541], [10.067, 1.2, 20.446], [8.688, 4.476, 18.264], [2.588, 10.004, 24.598], [8.591, 1.394, 18.608], [3.732, 8.254, 24.175], [7.509, 1.254, 22.772], [4.98, 4.761, 22.588], [2.26, 1.254, 22.785], [0.711, 10.009, 21.015], [1.147, 3.003, 23.067], [6.042, 1.44, 18.867], [7.142, 6.408, 19.097], [8.836, 9.889, 20.15], [10.279, 10.0, 24.538], [8.983, 8.25, 24.164], [1.96, 6.919, 19.066], [7.836, 3.001, 24.586], [4.703, 1.19, 20.503], [4.914, 8.532, 20.508], [1.146, 10.003, 23.066], [5.927, 8.16, 16.577], [7.51, 4.754, 22.773], [2.339, 6.451, 17.02], [3.473, 4.782, 15.264], [4.267, 7.925, 15.52], [7.506, 8.252, 22.78], [3.732, 4.754, 24.174], [10.278, 6.501, 24.534], [8.983, 4.751, 24.162], [1.076, 6.776, 20.829], [0.782, 1.059, 18.698], [5.029, 6.504, 24.549], [6.21, 4.58, 19.1], [2.586, 6.504, 24.594], [4.807, 4.554, 20.525], [6.259, 8.362, 18.786], [8.605, 6.98, 20.157], [5.031, 10.006, 24.544], [6.392, 6.501, 23.071], [0.812, 4.253, 15.047], [6.153, 2.195, 12.167], [4.827, 3.3, 12.853], [3.882, 3.264, 17.487], [3.535, 7.877, 19.315], [7.454, 8.363, 15.173], [4.719, 1.372, 17.111], [6.211, 2.44, 16.446], [6.974, 4.792, 15.302], [9.964, 4.381, 16.87], [3.595, 1.19, 15.574], [8.978, 7.931, 16.167], [9.775, 7.636, 12.749], [7.727, 2.965, 11.296], [6.276, 10.139, 20.734], [6.046, 0.433, 12.851], [10.763, 8.553, 15.759], [7.156, 2.54, 13.794], [5.715, 10.161, 16.985], [2.07, 5.015, 14.294], [9.007, 3.049, 15.906], [3.786, 5.157, 17.182], [1.0, 3.95, 17.867], [2.402, 8.171, 15.571], [8.881, 9.464, 17.354], [7.326, 3.238, 15.36], [7.695, 7.056, 17.282], [3.597, 2.923, 20.42]]}, "run_times": ["melt and quench of 2 cells with the learned potential PET-MAD, 64 runs (172 atoms): 2,149 to 5,078 s each on 4 vCPUs (AMD EPYC, Intel Xeon).", "r²SCAN relaxation, 128 runs (172 atoms): 144 to 738 s each on 16 vCPUs (AMD EPYC, Intel Xeon).", "HSE06 single point, 4 runs (172 atoms): 580 to 1,245 s each on 16 vCPUs (AMD EPYC, Intel Xeon)."]}